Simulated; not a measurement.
{"formula": "Li2Co3MnO8", "space_group": "C2/m", "property": "magnetocrystalline anisotropy and orbital moments", "method": {"name": "r²SCAN with spin–orbit coupling, by second variation with a local stand-in for r²SCAN's exchange–correlation kernel in the spins' response", "program": "dft", "known_error": "On insulators with first-row d³ or high-spin d⁵ ions in our tests, it missed the measured anisotropy by up to 0.35 meV per magnetic atom."}, "notes": ["These values belong to the calculated collinear order, which may well not be the real one, and another order would have others.", "The finest k-mesh has 1,568 points, with 144 empty bands and a smearing of 0.1 eV.", "The remaining notes are on the crystal's structure and ground state.", "In our tests on oxides, the gap in r²SCAN with a U missed measured ones by 0.5 eV on average, and was about as often too wide as too narrow.", "r²SCAN+U can choose the wrong magnetic order, or give one to a crystal that really has none.", "With a U, an order of the d orbitals can distort a crystal far more than it really does."], "caution": "Some of these results are doubtful; see the notes after them.", "values": {"anisotropy_constant_MJ_per_m3": null}, "structure": {"cell": {"a": 9.783, "b": 5.679, "c": 5.659, "beta": 125.31}, "sites": [["Li", "4i", 0.3712, 0, 0.1184], ["Co", "2a", 0, 0, 0], ["Co", "4f", 0.25, 0.25, 0.5], ["Mn", "2c", 0, 0, 0.5], ["O", "4i", 0.2333, 0, 0.2606], ["O", "4i", 0.2359, 0, 0.7101], ["O", "8j", 0.0108, 0.2231, 0.2587]], "relaxed_in": "r²SCAN+U (U = 2.3 eV on Co and 1.7 eV on Mn)", "starting_structure": "a calculated one from the Materials Project"}, "ground_state": {"method": "r²SCAN+U", "program": "dft", "energy_above_hull_meV_per_atom": 7, "magnetic_order": "antiferromagnetic"}, "notes_on_the_results": {"notes": ["None of the figures below is given as a value, since r²SCAN loses the gap that the crystal has in its ground state.", "Spin–orbit coupling is added to the collinear state by second variation. In r²SCAN the spin moments within atomic spheres are Co2 ±0.18, Co1 ±0.40, Mn ±2.54, O1 ±0.03 μB. This calculation leaves out the U, so its moments and gap differ from the ground state's. The magnetic atoms are taken to be those of Co1 and Mn.", "The easiest direction comes out as b. Spins along [1 0 −0.54] cost 0.0161 meV per magnetic atom more, and along [0.44 0 1], the hardest, 0.0702. The barrier between the first two is K = 0.040 MJ/m³, to within about 0.049 from the k-points and their smearing.", "Orbital moments within atomic spheres, in second variation, with the spins along b and then along [1 0 −0.54], and positive where parallel to the atom's spin: Co2 0.029 and 0.012; Co1 0.041 and 0.009; Mn −0.015 and −0.012; O1 0.003 and 0.001 μB.", "In the calculated order, spins are opposed in half of the Co1–Mn pairs at 2.83 Å. An element's sites are numbered as they come in the structure. The real crystal's pattern can be another.", "The remaining notes are on the crystal's structure and ground state.", "The crystal's structure is within 0.1 Å of space group R-3m.", "The crystal's relaxation began in space group R-3m with 14 atoms in the primitive cell, and didn't keep that symmetry."]}, "run_times": {"this_property": ["r²SCAN single point with force-theorem magnetic anisotropy, 3 runs (28 atoms, spin-polarised): from 2.2 min (32 k-points) to 29 min (196 k-points, 1,568-point k-mesh for the non-self-consistent bands) on 16 vCPUs (Intel Xeon), summing to 39 min.", "pymatgen, Ewald sums of magnetic dipoles: 1 s on 4 vCPUs (AMD EPYC).", "Together these used 11 vCPU-hours."]}}